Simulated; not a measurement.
{"formula": "MgPdPt2O6", "space_group": "Cmmm", "property": "point defect", "of": {"defect": "Pd vacancy"}, "method": {"name": "DD-RSH-CAM supercell at one k-point, with the atoms held where r²SCAN left them after a search in PBEsol, and corrected for its size", "program": "VASP 6.6.1, with our DFT code for the band gap and the permittivities, and pydefect 0.10.1 for the correction"}, "notes": ["Charges from +2 to −2 were calculated, in a supercell of 80 atoms whose images lie 9.5 Å apart. There, at one mean-value k-point, away from Γ, VASP relaxed 22 defect structures with PBEsol, and then, with r²SCAN, the best at each charge that the defect held. A relaxation stops, often at its first step in the second functional, once it is predicted to gain under 4 meV more in the first or 8 meV in the second, and that gain is counted. One that runs out of steps may have up to 50 meV left. The size correction (after Kumagai and Oba) uses a static permittivity of 11.5 to 13.6 by axis.", "VASP then ran DD-RSH-CAM on four of the defect's structures and on the perfect cell, with the atoms held. Those are the states that were stable in r²SCAN or might become so, and the hybrid hasn't tested any other charge. The valence-band top is the perfect cell's highest level, moved by r²SCAN's step from its k-point to the true top, and the gap of 2.6 eV is DD-RSH-CAM's by our DFT code. These values leave out spin–orbit coupling, which hardly changes the ground state's gap. DD-RSH-CAM's share of exact exchange falls from 100% at short range to 12% at long range, which is the inverse of the crystal's electronic permittivity, and is half way between at 0.3 Å. Where a band edge is made of d levels whose shell isn't full, DD-RSH-CAM's gap can be far too wide: by 1 to 3 eV in the monoxides from MnO to NiO (Liu et al., 2020, J. Phys.: Condens. Matter 32, 015502). In our tests it is 0.7 eV too wide in TiO₂, whose shell is empty, and in LiCoO₂, whose cobalt has no moment, it is 6.5 eV where HSE06 gives 4.2."], "caution": "Some of these results are doubtful; see the notes after them.", "structure": {"cell": {"a": 7.079, "b": 9.92, "c": 3.17}, "sites": [["Mg", "2a", 0, 0, 0], ["Pd", "2b", 0.5, 0, 0], ["Pt", "4f", 0.25, 0.25, 0.5], ["O", "4j", 0, 0.1482, 0.5], ["O", "8p", 0.2125, 0.3723, 0]], "relaxed_in": "r²SCAN", "starting_structure": "a calculated one from the Open Quantum Materials Database"}, "values": {"stable_charges": null, "transition_levels": null}, "ground_state": {"method": "r²SCAN", "program": "our DFT code", "energy_above_hull_meV_per_atom": 0, "magnetic_order": "none"}, "notes_on_the_results": {"notes": ["Its levels in DD-RSH-CAM aren't settled, since not every run finished soundly.", "Counting from the valence-band top, the study from r²SCAN's energies, in HSE06's gap of 2.2 eV, has (0/−1) at 0.31 eV; (−1/−2) at 0.74 eV. That puts (0/−1) 1.86 eV and (−1/−2) 1.43 eV below HSE06's conduction-band bottom.", "These further numbers aren't settled. By DD-RSH-CAM's own states, at −1 and −2, (−1/−2) lies 0.65 eV above the valence-band top.", "The remaining notes are on the crystal's structure and ground state.", "In our tests on compounds of Rh, Ir, Pd, Pt or Au with oxygen or a halogen, so narrow a gap in r²SCAN was typically 45 to 65% narrower than HSE06's, which may itself be too wide."], "on_the_method": {"known_error": "This sort of defect wasn't checked systematically, but donors' levels deeper than 0.1 eV were 0.4 eV from measured ones on average, and anion vacancies' 0.2 eV."}}, "run_times": {"this_property": ["Our DFT code, r²SCAN DFPT permittivity and Born charges with their ground state (10 atoms, 240 k-points, further k-points of its own for the field's response): 24 s on 16 vCPUs (AMD EPYC).", "Our DFT code, RPA@r²SCAN dielectric matrix at one q-point with its ground state (10 atoms, 9 k-points, 999 empty bands, 150 eV screening cutoff): 7 s on 16 vCPUs (AMD EPYC).", "Our DFT code, DD-RSH-CAM single point (10 atoms, 150 k-points): 55 s on 16 vCPUs (AMD EPYC).", "Our DFT code, DD-RSH-CAM's screened stand-in single point with band energies (10 atoms, 150 k-points, bands at 5 k-points): 51 s on 16 vCPUs (AMD EPYC).", "Our DFT code, r²SCAN single point (10 atoms, 105 k-points): 7 s on 4 vCPUs (AMD EPYC).", "Our DFT code, HSE06 single point with band energies (10 atoms, 150 k-points, bands at 5 k-points): 94 s on 16 vCPUs (AMD EPYC).", "Our DFT code, r²SCAN single point with band energies (10 atoms, 150 k-points, bands at 4 k-points): 8 s on 4 vCPUs (AMD EPYC).", "Our DFT code, r²SCAN DFPT Γ-point phonons, permittivity and Born charges with their ground state (10 atoms, 240 k-points, further k-points of its own for the field's response): 43 s on 16 vCPUs (AMD EPYC).", "pydefect, finite-size charge corrections, 31 runs: 2 to 5 s each on 4 vCPUs, summing to 77 s.", "Its runs, timed or not, include those on the perfect crystal, and the semilocal search for the defect's structures."]}}